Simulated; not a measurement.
{"formula": "La3SbO3", "space_group": "C2/m", "property": "doping limits", "method": {"name": "r²SCAN supercells of the charged native defects, at one k-point, corrected for their size, and set against HSE06's band edges", "program": "VASP 6.6.1, with our DFT code for the band edges and the permittivity, and pydefect 0.10.1 for the correction", "known_error": "Where two crystals' limits differed by 0.75 eV or more, the one with the lower value had reached the higher measured carrier density in 26 of 26 p-type pairs, mostly against three oxides, and 36 of 47 n-type ones, and in wide gaps the limits can be too hopeful by 0.7 eV or more."}, "notes": ["The limits are from vacancies of La, Sb and O; interstitial La, Sb and O; the antisites O on Sb, O on La, Sb on La, La on O, La on Sb and Sb on O. Net charges are in brackets, with any spin. With its electrons paired, each is taken at its usual charges, or, if it has none, at growing charges of both signs, up to one that is too great for it, and beyond 4 only as far as its ions' full charges lead. Unpaired electrons are tried where one of those states has a level for them. A listed state needn't be the defect's stable one anywhere in the gap, and at a high charge may include carriers that the host traps beside it. The supercell has 70 atoms, and its images lie 12.4 Å apart. There, at one mean-value k-point, away from Γ, VASP relaxed 154 defect structures with PBEsol, and then, with r²SCAN, each defect's best at each charge that it held. A relaxation stops, often at its first step in the second functional, once it is predicted to gain under 4 meV more in the first or 8 meV in the second, and that gain is counted. One that runs out of steps may have up to 50 meV left. The size correction (after Kumagai and Oba) uses a static permittivity of 23 to 31 by axis.", "A limit is the Fermi level at which the first of these native defects costs nothing, and says nothing of whether a dopant dissolves or is shallow."], "structure": {"cell": {"a": 13.893, "b": 4.123, "c": 12.379, "beta": 118.66}, "sites": [["La", "4i", 0.1192, 0, 0.4442], ["La", "4i", 0.1279, 0, 0.8989], ["La", "4i", 0.3462, 0, 0.7933], ["Sb", "4i", 0.377, 0, 0.317], ["O", "4i", 0.064, 0, 0.2024], ["O", "4i", 0.3104, 0, 0.589], ["O", "4i", 0.3392, 0, 0.9883]], "relaxed_in": "r²SCAN", "starting_structure": "a measured one from the Crystallography Open Database"}, "values": {"host_band_gap_eV": 1.3, "p_type_limit_above_valence_band_eV": -0.36, "n_type_limit_below_conduction_band_eV": 0.54, "growth_for_these_limits": "the best for each doping"}, "ground_state": {"method": "r²SCAN", "program": "our DFT code", "energy_above_hull_meV_per_atom": 0, "magnetic_order": "none"}, "notes_on_the_results": {"notes": ["Aligned by the mean electrostatic potential, HSE06's valence-band top lies 0.09 eV below r²SCAN's, and its conduction-band bottom 0.21 eV above r²SCAN's, whose gap is 0.99 eV with the supercell's settings. These values leave out spin–orbit coupling, which narrows the ground state's gap by 0.03 eV. The chemical potentials are bounded by the crystal's competing phases, calculated in our DFT code with r²SCAN at 0 K, and by O₂ at 1000 K and 1 bar, with free energies from CODATA and the NIST-JANAF tables. Any lower form of its own formula is ignored.", "p-type limit: −0.36 eV, counted from the valence-band top into the gap, and so inside the band. Only with the Fermi level there would the Sb vacancy (3+) cost nothing. This is in the growth that favours p-type doping most, with chemical potentials, counted from the elements at 0 K, of −1.88 eV for La, −1.33 eV for Sb and −4.89 eV for O, in equilibrium with solid La₂O₃ from the Materials Project and solid La₂SbO₂ from our own calculations. The limit depends on how stable solid La₂SbO₂ really is, for which only a predicted structure was used.", "In that growth, with the Fermi level at the valence-band top, the formation energies, in the order in which the donors would pin it, are 1.09 eV for the Sb vacancy (3+), 0.97 eV for the Sb vacancy (2+, spin 1/2), 1.35 eV for the O vacancy (2+), 6.04 eV for La on Sb (6+), 1.04 eV for O on Sb (+), 5.23 eV for La on Sb (5+, spin 1/2), 1.12 eV for the O vacancy (+, spin 1/2), 4.79 eV for La on Sb (4+, spin 1), 6.58 eV for La on O (5+), 1.39 eV for the Sb vacancy (+), 4.68 eV for La on Sb (3+, spin 3/2), 6.39 eV for La on O (4+, spin 1/2), 5.04 eV for interstitial La (3+), 6.27 eV for La on O (3+), 4.78 eV for La on Sb (2+, spin 1), 5.22 eV for interstitial La (2+, spin 1/2), 6.36 eV for La on O (2+, spin 1/2), 3.69 eV for interstitial Sb (+), 4.94 eV for La on Sb (+, spin 3/2) and 6.19 eV for La on O (+, spin 1). Where a defect costs more at a greater charge, by these energies it never takes that charge with the Fermi level in the gap. Around the Sb vacancy (3+), its 8 nearest La (at first 3.35 to 3.60 Å away) move about 0.15 Å outwards, and its 10 nearest O (at first 3.84 to 4.08 Å away) move about 0.05 Å inwards.", "n-type limit: 0.54 eV, counted from the conduction-band bottom into the gap. With the Fermi level there, interstitial O (2−) costs nothing. This is in the growth that favours n-type doping most, with chemical potentials, counted from the elements at 0 K, of −0.60 eV for La, −2.60 eV for Sb and −5.73 eV for O, in equilibrium with solid La₂O₃ from the Materials Project and solid La₇Sb₄O₄ (structure by analogy). The limit depends on how stable solid La₇Sb₄O₄ really is, for which only a predicted structure was used.", "In that growth, with the Fermi level at the conduction-band bottom, the formation energies, in the order in which the acceptors would pin it, are −1.08 eV for interstitial O (2−), −0.41 eV for the Sb vacancy (3−), −0.62 eV for O on La (5−), −0.21 eV for the Sb vacancy (2−, spin 1/2), −0.09 eV for the La vacancy (3−), 0.99 eV for La on Sb (5−, spin 1/2), 1.31 eV for Sb on La (6−), 1.35 eV for La on Sb (4−), 0.35 eV for the Sb vacancy (−), 1.76 eV for interstitial Sb (4−, spin 1/2), 1.48 eV for La on Sb (3−, spin 1/2), 1.06 eV for Sb on O (2−, spin 1/2), 2.40 eV for Sb on La (4−), 2.42 eV for La on O (4−, spin 3/2), 2.03 eV for interstitial Sb (3−), 1.65 eV for La on Sb (2−, spin 1), 2.54 eV for O on La (3−), 2.57 eV for La on O (3−, spin 1), 2.78 eV for La on O (2−, spin 1/2), 1.59 eV for Sb on O (−), 4.76 eV for Sb on La (3−, spin 1/2), 2.11 eV for La on Sb (−, spin 1/2), 4.63 eV for Sb on La (2−), 3.10 eV for interstitial Sb (−) and 3.31 eV for La on O (−). Where a defect costs more at a greater charge, by these energies it never takes that charge with the Fermi level in the gap. Interstitial O (2−) has 4 La at 2.46 to 2.51 Å and 4 O at 2.74 to 2.79 Å.", "Interstitial Sb (3+), interstitial Sb (2+), O on La (+), Sb on La (2+), Sb on La (+), O on La (−) and Sb on La (5−) are left out, since each doesn't hold that charge here, and takes electrons from the valence band or from distant atoms. Whether a defect holds a charge was tested only in PBEsol or r²SCAN, so a state that is left out might be held with the Fermi level between r²SCAN's band edge and HSE06's. The p-type limit lies beyond r²SCAN's own band edge, so such a state could pin the Fermi level sooner. One of the runs for each of interstitial Sb (3+) and O on La (3−) gave no usable energy, so a cheaper form may have been missed. A hole or an electron in a wide orbital that is made of a band's own states is taken to move with that band's edge from r²SCAN to HSE06. The formation energies above include that change, which is 0.09 eV for La on Sb (4+, spin 1) and 0.21 eV for Sb on La (3−, spin 1/2).", "The remaining notes are on the crystal's structure and ground state.", "At its size, the gap in r²SCAN is typically 20 to 40% too narrow, by our tests, and can be under half the real one."]}, "run_times": {"this_property": ["Our DFT code, HSE06 single point with band energies (14 atoms, 54 k-points, bands at 4 k-points): 6.5 min on 16 vCPUs (AMD EPYC).", "Our DFT code, r²SCAN single point with band energies (14 atoms, 100 k-points, bands at 4 k-points): 23 s on 4 vCPUs (AMD EPYC).", "Our DFT code, r²SCAN DFPT Γ-point phonons, permittivity and Born charges with their ground state (14 atoms, 80 k-points, 405-point k-mesh for the density and further k-points of its own for the field's response): 3.0 min on 16 vCPUs (AMD EPYC).", "pydefect, finite-size charge corrections, 207 runs: 2 to 4 s each on 4 vCPUs, summing to 7.5 min.", "Its runs, timed or not, include those on the perfect crystal, and any on an element, but not those behind its hull of competing phases."]}}